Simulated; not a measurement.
{"formula": "BaSr3Ge2", "space_group": "Pmc2_1", "property": "relaxed structure and formation energy", "method": {"name": "r²SCAN", "program": "dft", "known_error": "On alloys and other crystals with few anions or none in our tests, it missed measured formation enthalpies by 0.05 eV per atom and volumes by 1.5% on average."}, "notes": ["A learned potential took the relaxation's first steps, and DFT finished it. No distortion of lower symmetry was looked for, except any that an order of spins or orbitals brings, so the crystal may be unstable against one.", "The hull is built from a list of measured and predicted phases of these elements, in the same method. Most of those were relaxed by a learned potential and then loosely by DFT, which in a few left the potential's cell as it was.", "A label such as Sr1 counts that element's sites, in the structure's order.", "Our list of phases has no other structure of this formula, so none was compared."], "caution": "Some of these results are doubtful; see the notes after them.", "values": {"formation_energy_eV_per_atom": -0.652, "energy_above_hull_meV_per_atom": 4, "cohesive_energy_eV_per_atom": 3.18, "band_gap_eV": 0.37, "gap_is_direct": true, "least_direct_gap_eV": 0.37, "density_g_per_cm3": 4.3, "volume_Å3_per_atom": 35.11, "magnetic_order": "none", "dimensions_of_bonding": 3, "is_polar": true, "nearest_neighbours_Å": {"Sr–Ge": 3.17, "Ba–Ge": 3.36}, "neighbours": {"Ba": "5 Ge (1 at 3.36, 2 at 3.57 and 2 at 3.89 Å) and 6 Sr at 3.81 to 4.08 Å [1 more Ge at 4.67 Å]", "Sr1": "4 Ge (1 at 3.17, 2 at 3.23 and 1 at 3.24 Å), 6 Sr (2 at 3.78, 2 at 3.90 and 2 at 3.91 Å) and 2 Ba at 3.97 and 4.08 Å", "Sr2": "4 Ge (2 at 3.23 and 2 at 3.27 Å), 4 Ba (2 at 3.81 and 2 at 3.94 Å) and 4 Sr (2 at 3.91, 1 at 3.98 and 1 at 4.00 Å)", "Sr3": "5 Ge (1 at 3.28, 2 at 3.61 and 2 at 3.82 Å) and 6 Sr at 3.78 to 4.00 Å", "Ge1": "8 Sr at 3.17 to 3.82 Å and 1 Ba at 3.36 Å", "Ge2": "5 Sr (2 at 3.23, 2 at 3.27 and 1 at 3.28 Å) and 4 Ba (2 at 3.57 and 2 at 3.89 Å)"}, "lowest_mixture_of_other_formulas": [{"formula": "Sr2Ge", "space_group": "Pnma", "share_of_atoms": 0.5, "formation_energy_eV_per_atom": -0.649, "structure_is_from": "the Materials Project"}, {"formula": "BaSrGe", "space_group": "Pnma", "share_of_atoms": 0.5, "formation_energy_eV_per_atom": -0.663, "structure_is_by_analogy": true}], "energy_above_that_mixture_meV_per_atom": 4}, "structure": {"cell": {"a": 5.222, "b": 9.624, "c": 8.385}, "sites": [["Ba", "2a", 0, 0.0761, 0], ["Sr", "2a", 0, 0.3323, 0.3713], ["Sr", "2b", 0.5, 0.1735, 0.6664], ["Sr", "2b", 0.5, 0.4254, 0.0425], ["Ge", "2a", 0, 0.3538, 0.7572], ["Ge", "2b", 0.5, 0.1524, 0.2775]], "relaxed_in": "r²SCAN", "before_relaxation": {"source": "a calculated one from the Alexandria database", "space_group": "Pmc2_1", "cell": {"a": 5.23, "b": 9.719, "c": 8.432}, "sites": [["Ba", "2a", 0, 0.0765, 0], ["Sr", "2a", 0, 0.3312, 0.3739], ["Sr", "2b", 0.5, 0.1757, 0.6682], ["Sr", "2b", 0.5, 0.4246, 0.046], ["Ge", "2a", 0, 0.3562, 0.7603], ["Ge", "2b", 0.5, 0.1498, 0.2788]]}}, "notes_on_the_results": {"notes": ["With a gap as narrow as this crystal's, r²SCAN can put the wrong valley lowest, as it does in Ge.", "The formation energy is relative to bcc Ba, fcc Sr (ferromagnetic in r²SCAN, unlike the real metal; the moments lower it by about 8 meV per atom) and diamond Ge.", "The relaxed crystal is itself among the listed phases, one from Alexandria.", "No moments survive from a start with parallel spins.", "The band gap is direct, at Γ.", "In r²SCAN, a gap as narrow as this crystal's is often half the real one, or less."]}, "run_times": {"relaxation_and_ground_state": ["The learned potential PET-MAD, first guess at the structure, which DFT may not use (12 atoms): 13 s on 4 vCPUs (AMD EPYC).", "r²SCAN single point, 3 runs (12 atoms): from 12 s (45 k-points, light settings) to 60 s (24 k-points, spin-polarised) on 4 vCPUs (Intel Xeon), summing to 1.9 min.", "r²SCAN relaxation, 3 runs (12 atoms): from 20 s (54 k-points, 3 steps) to 44 s (54 k-points, 6 steps) on 16 vCPUs (Intel Xeon), summing to 89 s.", "r²SCAN single point with band energies (12 atoms, 60 k-points, bands at 87 k-points): 42 s on 16 vCPUs (Intel Xeon).", "r²SCAN single point with band energies (12 atoms, 60 k-points, bands at 4 k-points): 27 s on 4 vCPUs (Intel Xeon).", "Together these used 45 vCPU-minutes."]}}